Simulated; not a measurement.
{"formula": "CaCr2O4", "space_group": "Pmmn", "property": "phonon spectrum", "method": {"name": "harmonic phonons by finite displacements in r²SCAN+U", "program": "The DFT code for the forces and phonopy 4.13 for the interpolation, with our own scripts for the force constants and sums", "known_error": "In our tests of r²SCAN on magnetic insulators, mostly with a U, the highest optical frequency at Γ, without any longitudinal shift, was typically 1% from the measured one and at worst 35% (17 crystals), and the entropy, which lacks the spins' part, up to 22% too low (4)."}, "notes": ["The force constants are from frozen waves at 12 distinct wavevectors, on a superlattice that is at least 11 Å across.", "The LO–TO splitting is from Born charges and ε∞ found by perturbation theory with PBEsol+U, on the crystal as relaxed in PBEsol+U, with a U of 2.8 eV on Cr, so the longitudinal modes and the highest frequency are less sure than the rest.", "The optical frequencies at Γ are without the shift of the longitudinal modes.", "The sums over the modes are given whether or not the crystal survives to each temperature, and leave out anharmonicity, thermal expansion and the spins' part.", "An instability between the calculated wavevectors could be missed, as could a weak one to a uniform strain.", "The Debye temperature is that of a Debye spectrum with the same mean frequency, and can lie far from the usual one, which rests on the sound waves.", "The dispersion's lines are in the reciprocal axes of the conventional cell, and run from Γ up to the wave that doubles the primitive cell. A point with * is interpolated, which is least sure for the lowest branches, and can make a real mode imaginary. At ζ = 0 the longitudinal modes have their shift for that direction.", "Wavevectors q are in the reciprocal axes of the conventional cell.", "The remaining notes are on the crystal's structure and ground state.", "A real form can lie above another if it is made at high pressure or temperature. DFT can also misrank two forms, as r²SCAN puts rutile above anatase, and hcp Co above bcc.", "In our tests on oxides, the gap in r²SCAN with a U missed measured ones by 0.5 eV on average, and was about as often too wide as too narrow.", "r²SCAN+U can choose the wrong magnetic order, or give one to a crystal that really has none."], "structure": {"origin_choice": 2, "cell": {"a": 5.852, "b": 11.034, "c": 5.075}, "sites": [["Ca", "2a", 0.25, 0.25, 0.1488], ["Ca", "2b", 0.25, 0.75, 0.4619], ["Cr", "4c", 0, 0, 0], ["Cr", "4e", 0.25, 0.0088, 0.5101], ["O", "4e", 0.25, 0.0985, 0.8439], ["O", "4e", 0.25, 0.5881, 0.18], ["O", "8g", 0.0031, 0.6006, 0.6647]], "relaxed_in": "r²SCAN+U (U = 1 eV on Cr)", "starting_structure": "a measured one from the Crystallography Open Database"}, "values": {"has_imaginary_modes": false, "highest_frequency_cm-1": 693, "optical_frequencies_at_gamma_cm-1": [57, 80, 135, 148, 162, 169, 187, 189, 206, 209, 213, 219, 220, 236, 236, 251, 263, 268, 274, 274, 294, 304, 305, 306, 307, 322, 325, 328, 340, 361, 367, 408, 411, 416, 422, 425, 432, 435, 436, 441, 442, 442, 444, 447, 453, 456, 457, 462, 462, 463, 464, 466, 467, 467, 471, 472, 476, 479, 483, 492, 494, 498, 503, 510, 511, 526, 532, 539, 543, 545, 567, 576, 577, 582, 601, 604, 606, 606, 620, 631, 678], "highest_longitudinal_frequency_at_gamma_cm-1": 688, "frequencies_at_zone_boundary_cm-1": {"q = (0, 1/2, 0)": [38, 38, 52, 52, 115, 115, 142, 142, 177, 177, 197, 197, 205, 205, 219, 219, 234, 234, 263, 263, 266, 266, 296, 296, 302, 302, 304, 304, 326, 326, 364, 364, 377, 377, 410, 410, 419, 419, 432, 432, 435, 435, 438, 438, 444, 444, 449, 449, 459, 459, 460, 460, 465, 465, 468, 468, 468, 468, 471, 471, 487, 487, 490, 490, 505, 505, 508, 508, 532, 532, 537, 537, 561, 561, 580, 580, 592, 592, 614, 614, 620, 620, 683, 683], "q = (1/2, 0, 0)": [101, 101, 132, 132, 137, 137, 166, 166, 183, 183, 197, 197, 210, 210, 221, 221, 221, 221, 237, 237, 255, 255, 274, 274, 280, 280, 316, 316, 326, 326, 328, 328, 374, 374, 378, 378, 425, 425, 428, 428, 429, 429, 445, 445, 449, 449, 454, 454, 457, 457, 458, 458, 463, 463, 470, 470, 472, 472, 491, 491, 498, 498, 506, 506, 516, 516, 522, 522, 529, 529, 546, 546, 563, 563, 587, 587, 594, 594, 626, 626, 629, 629, 655, 655], "q = (1/2, 1/2, 0)": [117, 117, 123, 123, 148, 148, 154, 154, 184, 184, 196, 196, 206, 206, 211, 211, 232, 232, 232, 232, 263, 263, 268, 268, 286, 286, 320, 320, 323, 323, 329, 329, 376, 376, 376, 376, 426, 426, 428, 428, 432, 432, 440, 440, 453, 453, 453, 453, 455, 455, 457, 457, 468, 468, 468, 468, 472, 472, 490, 490, 499, 499, 503, 503, 518, 518, 520, 520, 529, 529, 545, 545, 569, 569, 577, 577, 605, 605, 613, 613, 641, 641, 649, 649], "q = (0, 0, 1/2)": [131, 133, 136, 139, 139, 159, 165, 168, 179, 192, 194, 194, 195, 219, 224, 225, 230, 231, 235, 249, 251, 252, 258, 258, 270, 271, 276, 293, 294, 299, 314, 333, 366, 371, 406, 406, 417, 427, 428, 428, 436, 438, 439, 441, 446, 446, 452, 452, 452, 454, 459, 463, 465, 465, 467, 469, 474, 483, 486, 490, 490, 491, 498, 499, 507, 508, 510, 515, 533, 534, 540, 562, 564, 565, 569, 582, 584, 599, 613, 619, 631, 632, 670, 671], "q = (0, 1/2, 1/2)": [132, 132, 136, 136, 148, 148, 162, 162, 187, 187, 204, 204, 204, 204, 221, 221, 234, 234, 247, 247, 254, 254, 261, 261, 262, 262, 276, 276, 298, 298, 329, 329, 368, 368, 406, 406, 424, 424, 431, 431, 435, 435, 438, 438, 443, 443, 453, 453, 455, 455, 458, 458, 464, 464, 467, 467, 477, 477, 490, 490, 495, 495, 498, 498, 507, 507, 511, 511, 535, 535, 548, 548, 563, 563, 583, 583, 588, 588, 614, 614, 645, 645, 661, 661], "q = (1/2, 1/2, 1/2)": [138, 138, 140, 140, 161, 161, 164, 164, 196, 196, 216, 216, 222, 222, 224, 224, 237, 237, 239, 239, 250, 250, 253, 253, 275, 275, 294, 294, 301, 301, 320, 320, 351, 351, 355, 355, 429, 429, 432, 432, 442, 442, 442, 442, 450, 450, 451, 451, 461, 461, 461, 461, 467, 467, 471, 471, 478, 478, 485, 485, 496, 496, 505, 505, 515, 515, 517, 517, 538, 538, 544, 544, 553, 553, 568, 568, 615, 615, 622, 622, 633, 633, 646, 646], "q = (1/2, 0, 1/2)": [139, 139, 141, 141, 162, 162, 177, 177, 192, 192, 197, 197, 222, 222, 224, 224, 234, 234, 241, 241, 248, 248, 267, 267, 278, 278, 288, 288, 301, 301, 324, 324, 345, 345, 358, 358, 428, 428, 434, 434, 439, 439, 445, 445, 448, 448, 454, 454, 458, 458, 465, 465, 466, 466, 474, 474, 474, 474, 486, 486, 490, 490, 504, 504, 517, 517, 528, 528, 530, 530, 542, 542, 553, 553, 575, 575, 609, 609, 622, 622, 629, 629, 652, 652]}, "dispersion_cm-1": {"(ζ, 0, 0)": {"ζ = 0": [0, 0, 0, 57, 80, 135, 159, 162, 169, 187, 190, 206, 209, 213, 219, 220, 236, 236, 251, 263, 268, 274, 275, 294, 304, 305, 306, 307, 322, 325, 328, 340, 361, 367, 408, 411, 416, 422, 425, 432, 435, 436, 441, 442, 442, 444, 447, 455, 456, 457, 462, 463, 463, 464, 466, 467, 467, 472, 476, 479, 483, 492, 494, 498, 503, 510, 511, 526, 532, 539, 543, 545, 567, 576, 577, 582, 601, 604, 605, 606, 620, 631, 657, 678], "ζ = 1/4*": [42, 69, 109, 114, 132, 138, 150, 164, 171, 173, 190, 191, 204, 208, 214, 225, 238, 239, 246, 251, 265, 272, 274, 280, 287, 294, 300, 303, 324, 325, 346, 351, 353, 360, 397, 397, 417, 420, 424, 434, 438, 440, 442, 442, 442, 445, 451, 453, 456, 457, 461, 464, 464, 466, 466, 469, 474, 479, 481, 482, 486, 496, 503, 506, 511, 511, 515, 526, 530, 533, 541, 550, 558, 569, 575, 593, 600, 601, 615, 619, 625, 628, 659, 660], "ζ = 1/2": [101, 101, 132, 132, 137, 137, 166, 166, 183, 183, 197, 197, 210, 210, 221, 221, 221, 221, 237, 237, 255, 255, 274, 274, 280, 280, 316, 316, 326, 326, 328, 328, 374, 374, 378, 378, 425, 425, 428, 428, 429, 429, 445, 445, 449, 449, 454, 454, 457, 457, 458, 458, 463, 463, 470, 470, 472, 472, 491, 491, 498, 498, 506, 506, 516, 516, 522, 522, 529, 529, 546, 546, 563, 563, 587, 587, 594, 594, 626, 626, 629, 629, 655, 655]}, "(0, ζ, 0)": {"ζ = 0": [0, 0, 0, 57, 80, 135, 148, 162, 169, 187, 189, 206, 209, 213, 219, 220, 236, 236, 251, 263, 273, 274, 274, 294, 304, 305, 306, 307, 322, 328, 340, 361, 367, 406, 408, 412, 416, 422, 425, 432, 435, 436, 441, 442, 442, 444, 447, 453, 456, 457, 462, 462, 463, 464, 466, 467, 467, 471, 472, 476, 480, 483, 492, 496, 498, 503, 510, 511, 526, 534, 539, 545, 546, 567, 577, 582, 588, 601, 604, 605, 620, 631, 676, 678], "ζ = 1/4*": [20, 27, 51, 60, 72, 137, 147, 156, 167, 184, 191, 204, 208, 210, 210, 229, 231, 236, 254, 262, 271, 272, 283, 297, 304, 305, 305, 305, 323, 328, 352, 361, 366, 398, 409, 411, 417, 421, 427, 433, 436, 436, 439, 440, 443, 444, 448, 452, 457, 458, 460, 462, 464, 465, 466, 468, 468, 471, 471, 473, 483, 485, 491, 495, 499, 505, 509, 510, 527, 534, 538, 538, 554, 566, 578, 582, 589, 596, 609, 609, 619, 627, 679, 681], "ζ = 1/2": [38, 38, 52, 52, 115, 115, 142, 142, 177, 177, 197, 197, 205, 205, 219, 219, 234, 234, 263, 263, 266, 266, 296, 296, 302, 302, 304, 304, 326, 326, 364, 364, 377, 377, 410, 410, 419, 419, 432, 432, 435, 435, 438, 438, 444, 444, 449, 449, 459, 459, 460, 460, 465, 465, 468, 468, 468, 468, 471, 471, 487, 487, 490, 490, 505, 505, 508, 508, 532, 532, 537, 537, 561, 561, 580, 580, 592, 592, 614, 614, 620, 620, 683, 683]}, "(0, 0, ζ)": {"ζ = 0": [0, 0, 0, 57, 80, 135, 148, 162, 169, 189, 191, 206, 211, 213, 219, 220, 236, 236, 251, 263, 268, 274, 274, 294, 304, 305, 306, 307, 322, 325, 328, 340, 361, 367, 411, 411, 416, 422, 425, 432, 435, 436, 441, 442, 442, 444, 447, 453, 456, 457, 462, 462, 463, 466, 467, 467, 471, 472, 476, 479, 483, 490, 494, 498, 503, 510, 510, 526, 532, 535, 542, 543, 545, 576, 577, 582, 601, 604, 605, 606, 620, 631, 672, 688], "ζ = 1/4": [63, 78, 101, 131, 137, 145, 151, 155, 183, 193, 196, 201, 202, 213, 215, 220, 220, 223, 243, 255, 259, 263, 264, 276, 277, 284, 288, 294, 320, 323, 348, 349, 353, 358, 405, 409, 416, 425, 426, 430, 431, 441, 442, 442, 444, 448, 450, 452, 453, 456, 460, 464, 464, 466, 466, 468, 470, 473, 483, 486, 498, 499, 501, 503, 504, 507, 517, 519, 521, 527, 539, 543, 551, 572, 580, 584, 585, 600, 614, 617, 636, 640, 652, 693], "ζ = 1/2": [131, 133, 136, 139, 139, 159, 165, 168, 179, 192, 194, 194, 195, 219, 224, 225, 230, 231, 235, 249, 251, 252, 258, 258, 270, 271, 276, 293, 294, 299, 314, 333, 366, 371, 406, 406, 417, 427, 428, 428, 436, 438, 439, 441, 446, 446, 452, 452, 452, 454, 459, 463, 465, 465, 467, 469, 474, 483, 486, 490, 490, 491, 498, 499, 507, 508, 510, 515, 533, 534, 540, 562, 564, 565, 569, 582, 584, 599, 613, 619, 631, 632, 670, 671]}}, "density_of_states": {"bin_width_cm-1": 40, "percent_of_modes": [0, 1, 2, 5, 6, 8, 8, 5, 5, 3, 8, 19, 11, 7, 4, 6, 2, 0]}, "mean_frequency_cm-1": 393, "mean_frequency_by_element_cm-1": {"Ca": 226, "Cr": 323, "O": 470}, "debye_temperature_of_the_mean_frequency_K": 754, "widest_gap_cm-1": 0, "zero_point_energy_meV_per_atom": 73.1, "vibrational_free_energy_meV_per_atom": {"50 K": 73, "100 K": 72, "200 K": 67, "298 K": 55, "600 K": -18, "1000 K": -169}, "vibrational_entropy_J_per_K_mol_atoms": {"50 K": 0.4, "100 K": 2.4, "200 K": 8.8, "298 K": 15.2, "600 K": 29.9, "1000 K": 42.0}, "isochoric_heat_capacity_J_per_K_mol_atoms": {"50 K": 1.2, "100 K": 5.2, "200 K": 13.6, "298 K": 18.3, "600 K": 23.0, "1000 K": 24.2}, "isochoric_specific_heat_at_298_K_J_per_g_K": 0.617, "mean_on_site_force_constant_N_per_m": {"Ca": 138, "Cr": 378, "O": 221}, "rms_displacement_along_one_axis_at_298_K_Å": {"Ca": 0.076, "Cr": 0.057, "O": 0.068}, "rms_displacement_along_one_axis_at_0_K_Å": {"Ca": 0.046, "Cr": 0.035, "O": 0.051}, "rms_displacement_by_axis_at_298_K_Å": {"Ca": {"a": 0.084, "b": 0.063, "c": 0.079}, "Cr": {"a": 0.055, "b": 0.061, "c": 0.053}, "O": {"a": 0.068, "b": 0.07, "c": 0.066}}}, "measured": ["Measured on CaCr2O4 (phase not stated): heat capacity 146.65 J/(mol K) (298 K).", "Measured on CaCr2O4 (phase not stated): heat capacity 146.65 J/(mol K), or 20.95 J/(K·mol of atoms) (298 K).", "Measured on CaCr2O4 (phase not stated): standard entropy 125.23 J/(mol K) (298 K).", "Measured on CaCr2O4 (orthorhombic): standard entropy 121 J/(mol K)."], "ground_state": {"method": "r²SCAN+U", "program": "dft", "energy_above_hull_meV_per_atom": 11, "magnetic_order": "antiferromagnetic"}, "notes_on_the_results": {"notes": ["The zone's boundary is listed only where a wave doubles the cell. The softest mode there has 55% of its kinetic energy on Cr, 33% on O and 12% on Ca, and moves the atoms mostly along a.", "The spectrum has no gap wider than 6 cm⁻¹.", "The forces are those of its calculated antiferromagnetic order at 0 K.", "The remaining notes are on the crystal's structure and ground state.", "The crystal lies 11 meV per atom above another structure of this formula, a measured one (COD 2002210) in space group Pnma."]}, "run_times": {"this_property": ["r²SCAN+U single point, 115 runs (spin-polarised): from 70 s (56 atoms, 32 k-points) to 6.0 min (112 atoms, 16 k-points) on 16 vCPUs, summing to 5.5 h.", "r²SCAN+U single point, 48 runs (112 atoms, 16 k-points, spin-polarised): 90 s to 7.8 min each on 16 vCPUs, summing to 2.8 h.", "PBEsol+U single point (56 atoms, 16 k-points, spin-polarised): 62 s on 4 vCPUs (AMD EPYC).", "PBEsol+U single point (56 atoms, 60 k-points, spin-polarised): 25 s on 16 vCPUs (AMD EPYC).", "PBEsol+U relaxation (56 atoms, 16 k-points, spin-polarised, 6 steps): 26 s on 16 vCPUs (AMD EPYC).", "PBEsol+U single point with band energies, 4 runs (56 atoms, 60 k-points, spin-polarised): from 42 s (bands at 18 k-points) to 94 s (bands at 56 k-points) on 16 vCPUs (AMD EPYC), summing to 4.0 min.", "PBEsol+U DFPT permittivity and Born charges with their ground state (56 atoms, 24 k-points, 96-point k-mesh for the field's response in a reduced basis, spin-polarised): 11 min on 32 vCPUs (AMD EPYC).", "phonopy, phonon spectrum and thermal properties from given force constants (28 atoms): 11 s on 4 vCPUs (Intel Xeon).", "phonopy, phonon density of states from given force constants (28 atoms): 3 s on 4 vCPUs (Intel Xeon).", "phonopy, phonon dispersion from given force constants (28 atoms): 2 s on 4 vCPUs (Intel Xeon).", "Together these used 140 vCPU-hours."]}}